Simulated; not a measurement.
{"title": "HCl splitting its H–Cl bond, from starts over In and PH, on bare InP(110) (after 1 HCl)", "sort": "an anion's further protonation", "process": "chemical etching, by neutral molecules or atoms in a vacuum, with no ions, light or solvent", "equation": "*PH + HCl(g) → Cl (on 1 In) + *PH–H", "notation": "A star marks an atom that is bound to the rest of the solid, a dot a dangling bond, and (g) one molecule or atom in the gas. A cation is written with every halogen that touches it, shared ones included, and without its other anions, so that isn't its valence.", "surface": "bare InP(110). The surface had already been through *In + *P + HCl(g) → *In–Cl + *P–H. Each earlier step gave the lowest such product that a search found, whatever its barrier.", "molecules": ["HCl, hydrogen chloride"], "series": [{"series": "A molecule parts over two of the surface's atoms (the etchant: HCl; the proton's relay: none; the earlier steps: 1 × HCl on one anion; the atoms to which its halves are drawn: a cation and PH)", "what_changes": "the surface and its site", "here": "bare InP(110); In and PH"}, {"series": "A molecule parts over two of the surface's atoms (the etchant: HX; the proton's relay: none; the surface: bare InP(110); the earlier steps: 1 × HX on one P; the atoms to which its halves are drawn: In and PH)", "what_changes": "the halogen X", "here": "Cl"}], "method": {"slab": "The slab was cut from the bulk crystal, with 5 atomic layers and a bare, relaxed back. The lowest 2 are held. For this record DFT relaxed all but the 24 held atoms of the slab's 62 (In₃₀P₃₀HCl), in a periodic cell of 12.49 by 11.77 Å at 90° (1.47 nm²) that is 25 Å high. The cell's sides and the held atoms' places were set beforehand, with our DFT code, another plane-wave PAW code.", "dft": "Plane-wave PAW DFT in VASP 6.6.1, with a cutoff of 500 eV, a 2×2 mesh of k-points shifted from Γ by 0.5 and 0.5 of a step, Gaussian smearing of 0.01 eV and a dipole correction. Each gas is one molecule in a box, at the same cutoff. The PAW datasets are VASP's Cl_h, H_GW, In_d and P_h, whose projectors are applied in real space on slabs. Structures were converged on r²SCAN+rVV10's own forces, to 0.03 eV/Å unless a doubt says otherwise, by our optimiser, in which a learned potential only chooses the next point. Each energy is then a single point from a fresh start, with its total moment held at a whole number. Where a closed shell on a slab had orbitals that polarise easily, or a narrow gap, a start with opposed moments was tried too, and a triplet if that won, if the gap was narrow or, in r²SCAN+rVV10, if one atom had filled and empty levels close together. A molecule with a small gap was tried at other total moments. Other methods began from r²SCAN+rVV10's moments, and on a slab kept an open shell's total. The lowest state is given, and that search can miss a lower one. The values in HSE06-D3(BJ), rev-vdW-DF2 and RPBE are such single points on r²SCAN+rVV10's structures, and not those methods' own minima or saddles. RPBE has no dispersion term, so can put a state that dispersion binds, as it does a large adsorbed molecule, far too high. Short launches in RPBE start each run, seed its spins, and print the charges of r²SCAN+rVV10's orbitals, which they then hold still. Their energies and forces, of which VASP can warn, aren't used. HSE06's exact exchange is on VASP's coarser grid (PRECFOCK = Fast), which by an estimate puts about 1% of such cases off by 0.02 to 0.05 eV, or over 10% of a small value.", "search": "Paths were searched with the potential PET-MAD (PET-MAD-S 1.6, learned from r²SCAN without spin), with D3(BJ) added. From 3 choices of reacting atoms it relaxed 97 poses with the bonds half made, tried to climb from 3 of them to saddles, and drove the bonds from 10 other starts, and found 7 paths, repeats included. 4 of the lowest paths were then tried in DFT. The record gives one that runs downhill from the gas if there is one, and otherwise the lowest, preferring those without side reactions. Each saddle has a negative curvature in DFT, and was followed down on both sides. A lower path, or another reaction altogether, may exist. Any barrier between the gas and the path's start wasn't searched for in DFT. Beside those counts, a second search from 24 new starts, with another learned potential, offered DFT two further paths. The path that is given came from it.", "zero_point_terms": "They are harmonic, from the vibrations of 9 atoms at and around the reacting bonds, with all the others held. DFT's are from central differences of 0.03 Å, which soften the turning of an X–H, so that a free H₂'s or HF's reads up to about 200i cm⁻¹. "}, "known_errors": ["This sort of step hasn't been checked against measurements. Where 17 saddles from the same search were set against experiments, mostly for small molecules on silicon and metals, r²SCAN+rVV10's energy from the gas was off by 0.38 eV on average (70% of their mean size), and too low in 16. These checks, and any counts of repeated searches, are from calculations in our DFT code, another code. The quickest 26 of 28 steps that were searched afresh in both codes had the same sort of outcome, though in one a search found only a part of the path. Their r²SCAN+rVV10 barriers and other energies differed by a mean 0.018 eV (under 2%), and by at most 0.05 eV but for two reaction energies (0.13 and 0.28 eV), whose searches probably found different products. The other 2 weren't compared.", "In a random 44 steps with a whole barrier, a harder search from another seed moved that by a mean 0.04 eV (3%), and lowered no highest saddle by over 0.05 eV, but in two it found only a barrier 0.3 or 0.5 eV (5 or 48%) higher. Of eight with a partial or stray path, it lowered one by 1.05 eV (75% of those barriers' mean). Of 11 with no barrier, it gave a saddle in one. ", "Energies are electronic ones, extrapolated to no smearing, with no zero-point, thermal or entropy terms and no spin–orbit coupling. They hold for this slab and coverage, and the slab's size wasn't varied for this case.", "A surface that earlier steps prepared may not be in its lowest form. "], "doubts": ["Some of these results are doubtful; see the notes after them."], "reacting_bonds": {"mechanism_searched": "The molecule's Cl is drawn towards In, but may end elsewhere. Its H goes to PH.", "site_and_mechanism": "over two bonded atoms", "bonds_to_form": ["P55–H64"], "bonds_to_break": ["Cl63–H64"], "pairs_that_the_search_drew_together": ["In51–Cl63"], "bonds_free_to_break_or_stay": ["In51–P55"]}, "outcome": "One saddle was found on the path. The lowest product found is Cl (on 3 In) + *PH–H.", "values": [{"quantity": "barrier", "definition": "The energy of the saddle less that of the path's start.", "eV": {"r²SCAN+rVV10": 0.84, "HSE06-D3(BJ)": 0.9, "rev-vdW-DF2": 0.78, "RPBE": 0.77}, "agreement": "The slab's 3 methods with dispersion span 0.12 eV, or 14% of r²SCAN+rVV10's value.", "zero_point_term_to_add_eV": {"r²SCAN+rVV10": -0.04}}, {"quantity": "saddle's energy from the gas", "definition": "The energy of the saddle less that of the reactants apart. It's negative where the saddle lies below the gas's level.", "eV": {"r²SCAN+rVV10": -0.05, "HSE06-D3(BJ)": 0.05, "rev-vdW-DF2": -0.02, "RPBE": 0.45}, "agreement": "The slab's 3 methods with dispersion disagree on the sign, and span 0.10 eV. RPBE, without dispersion, has the opposite sign to r²SCAN+rVV10.", "zero_point_term_to_add_eV": {"r²SCAN+rVV10": -0.05}}, {"quantity": "reverse barrier", "definition": "The energy of the saddle less that of the path's end.", "eV": {"r²SCAN+rVV10": 0.51, "HSE06-D3(BJ)": 0.58, "rev-vdW-DF2": 0.48, "RPBE": 0.56}, "agreement": "The slab's 3 methods with dispersion span 0.10 eV, or 20% of r²SCAN+rVV10's value.", "zero_point_term_to_add_eV": {"r²SCAN+rVV10": -0.1}}, {"quantity": "adsorption energy", "definition": "The energy of the path's start less that of the reactants apart. It's negative where the gas binds, before it reacts. Only places near the reacting sites were searched.", "eV": {"r²SCAN+rVV10": -0.89, "HSE06-D3(BJ)": -0.86, "rev-vdW-DF2": -0.8, "RPBE": -0.32}, "agreement": "The slab's 3 methods with dispersion agree on the sign, and span 0.09 eV, or 10% of r²SCAN+rVV10's value. RPBE, without dispersion, has the same sign as r²SCAN+rVV10.", "zero_point_term_to_add_eV": {"r²SCAN+rVV10": 0.0}}, {"quantity": "reaction energy", "definition": "The energy of the path's end less that of the reactants apart. It's negative where the step releases energy. The product is the minimum in which this path ends, and may not be the lowest.", "eV": {"r²SCAN+rVV10": -0.56, "HSE06-D3(BJ)": -0.53, "rev-vdW-DF2": -0.49, "RPBE": -0.11}, "agreement": "The slab's 3 methods with dispersion agree on the sign, and span 0.07 eV, or 13% of r²SCAN+rVV10's value. RPBE, without dispersion, has the same sign as r²SCAN+rVV10.", "zero_point_term_to_add_eV": {"r²SCAN+rVV10": 0.05}}, {"quantity": "reaction energy to the lowest product found", "definition": "The energy of the same bond's splitting, to the lowest product found, which another step's search on this surface had reached in another program, and DFT relaxed again here. No path to that product was calculated. This case's series take this value. Its route or site: over two bonded atoms. In it In51 is bonded to P55, P57, P45 and Cl63; P55 is bonded to H62, H64 and In51; Cl63 is bonded to In40, In49 and In51; H64 is bonded to P55. The lowest product also has In40–P55 and In49–P55 parted, which its energy includes.", "eV": {"r²SCAN+rVV10": -0.9, "HSE06-D3(BJ)": -0.76, "rev-vdW-DF2": -0.85, "RPBE": -0.51}, "agreement": "The slab's 3 methods with dispersion agree on the sign, and span 0.14 eV, or 16% of r²SCAN+rVV10's value. RPBE, without dispersion, has the same sign as r²SCAN+rVV10."}], "rate_constants": {"about": "log₁₀ of rates in s⁻¹ over one saddle at one site, by harmonic transition-state theory. Each takes its method's energies, and r²SCAN+rVV10's quantum vibrations of the atoms that the zero-point terms cover, with those under 50 cm⁻¹ raised to that. The spread is that of the methods with dispersion. It isn't the whole error, since tunnelling, other paths, anharmonic motion and the other atoms' entropy are left out. None is given where a barrier is too low for the theory, or from a molecule that the method binds by under 3kT. They haven't been checked against measurements, and aren't rates of growth or etching.", "tables": [{"of": "From the gas over the saddle. It's for a free site and an ideal gas at 1 Torr, and holds while adsorbed molecules mostly desorb again. None is given where they would mostly fill the site.", "rates": [{"celsius": 250, "log10_per_second": {"r²SCAN+rVV10": 3.8, "HSE06-D3(BJ)": 2.8, "rev-vdW-DF2": 3.5, "RPBE": -1.0}, "spread_in_decades": 1.0}, {"celsius": 600, "log10_per_second": {"r²SCAN+rVV10": 3.6, "HSE06-D3(BJ)": 3.0, "rev-vdW-DF2": 3.4, "RPBE": 0.7}, "spread_in_decades": 0.6}]}, {"of": "From the path's start over the saddle. The molecule can desorb instead, so this doesn't rank gases by how readily they react.", "rates": [{"celsius": 25, "log10_per_second": {"r²SCAN+rVV10": -0.7, "HSE06-D3(BJ)": -1.8, "rev-vdW-DF2": 0.3, "RPBE": 0.5}, "spread_in_decades": 2.1}, {"celsius": 250, "log10_per_second": {"r²SCAN+rVV10": 5.3, "HSE06-D3(BJ)": 4.6, "rev-vdW-DF2": 5.8, "RPBE": 6.0}, "spread_in_decades": 1.2}, {"celsius": 600, "log10_per_second": {"r²SCAN+rVV10": 8.5, "HSE06-D3(BJ)": 8.1, "rev-vdW-DF2": 8.8, "RPBE": 8.9}, "spread_in_decades": 0.7}]}, {"of": "Backwards from the path's end over the saddle.", "rates": [{"celsius": 25, "log10_per_second": {"r²SCAN+rVV10": 5.2, "HSE06-D3(BJ)": 4.1, "rev-vdW-DF2": 5.8, "RPBE": 4.4}, "spread_in_decades": 1.7}, {"celsius": 250, "log10_per_second": {"r²SCAN+rVV10": 8.2, "HSE06-D3(BJ)": 7.6, "rev-vdW-DF2": 8.5, "RPBE": 7.8}, "spread_in_decades": 0.9}, {"celsius": 600, "log10_per_second": {"r²SCAN+rVV10": 9.9, "HSE06-D3(BJ)": 9.5, "rev-vdW-DF2": 10.1, "RPBE": 9.6}, "spread_in_decades": 0.6}]}]}, "states": {"about": "All of these are r²SCAN+rVV10's, unless a key names another method. An atom's number is its place in the cell, and a bonded neighbour is any atom within about 1.3 times the sum of the covalent radii, which at a saddle can be a mere contact. Energies count from the surface before the step, with any arriving gas far away. An imaginary wavenumber is from DFT's curvature along a direction that the optimiser's model gave, so its size is roughly a lower limit. Stiff vibrations are the harmonic ones above 1300 cm⁻¹, of the atoms around the reacting bonds alone. A slab's gap and edges are those of the whole thin slab at its k-points, surface states and underside included, so they aren't the material's own. Those points omit Γ, so they can overstate even the slab's gap, and serve only to compare states. Where a molecule has no bound empty level, its LUMO is a state of its box. The dipole is the whole cell's, and is positive where its positive end is on top. Bader's charges are from VASP's smooth valence density, in basins that critic2 found, and in tests lay up to 0.23 e from those of our DFT code (about 6% of Si's, and 10% of H's). ", "in_order": [{"state": "the surface before the step", "is": "a minimum", "lengths_Å": {"In51–P55": 2.54}, "stiff_vibrations_per_cm": [2397], "bonded_neighbours_Å": {"In51": "P57 2.46, P45 2.49, P55 2.54", "P55": "H62 1.42, In51 2.54, In40 2.57, In49 2.63"}, "bader_charges_e": {"In51": 0.86, "P55": -0.19}, "gap_eV": {"r²SCAN+rVV10": 1.89, "HSE06-D3(BJ)": 2.28}, "band_edges_from_the_vacuum_eV": {"r²SCAN+rVV10": {"highest_filled": -5.94, "lowest_empty": -4.05}, "HSE06-D3(BJ)": {"highest_filled": -6.17, "lowest_empty": -3.88}}, "dipole_e_Å": -0.24}, {"state": "the arriving gas", "is": "a molecule of HCl", "lengths_Å": {"Cl63–H64": 1.28}, "stiff_vibrations_per_cm": [2979], "bonded_neighbours_Å": {"Cl63": "H64 1.28", "H64": "Cl63 1.28"}, "bader_charges_e": {"Cl63": -0.3, "H64": 0.3}, "homo_lumo_gap_eV": {"r²SCAN+rVV10": 7.79, "HSE06-D3(BJ)": 8.3}}, {"state": "the path's start", "is": "a minimum", "energy_eV": -0.89, "lengths_Å": {"P55–H64": 3.35, "Cl63–H64": 1.52, "In51–Cl63": 2.6, "In51–P55": 2.56}, "stiff_vibrations_per_cm": [2398], "bonded_neighbours_Å": {"In51": "P57 2.50, P45 2.52, P55 2.56, Cl63 2.60", "P55": "H62 1.42, In40 2.54, In51 2.56, In49 2.57", "Cl63": "H64 1.52, In51 2.60", "H64": "Cl63 1.52, Cl61 1.63"}, "bader_charges_e": {"In51": 1.01, "P55": -0.2, "Cl63": -0.52, "H64": 0.42, "sum over the atoms from the gas": -0.09}, "gap_eV": {"r²SCAN+rVV10": 1.92, "HSE06-D3(BJ)": 2.31}, "dipole_e_Å": -0.1, "other_bonds_since_the_reactants": "Cl61–H64 formed"}, {"state": "the saddle", "is": "a saddle", "energy_eV": -0.05, "lengths_Å": {"P55–H64": 1.68, "Cl63–H64": 1.64, "In51–Cl63": 2.55, "In51–P55": 2.78}, "angles_deg": {"Cl63–H64–P55": 163, "In51–P55–H64": 57}, "imaginary_wavenumber_per_cm": 550, "stiff_vibrations_per_cm": [2396], "bonded_neighbours_Å": {"In51": "P57 2.45, P45 2.50, P55 2.78, Cl63 2.55", "P55": "H62 1.42, H64 1.68, In40 2.65, In49 2.65, In51 2.78", "Cl63": "H64 1.64, In51 2.55", "H64": "Cl63 1.64, P55 1.68"}, "bader_charges_e": {"In51": 1.01, "P55": -0.15, "Cl63": -0.49, "H64": 0.19, "sum over the atoms from the gas": -0.3}, "gap_eV": {"r²SCAN+rVV10": 1.9, "HSE06-D3(BJ)": 2.3}, "dipole_e_Å": -0.37}, {"state": "the path's end", "is": "a minimum", "energy_eV": -0.56, "lengths_Å": {"P55–H64": 1.42, "Cl63–H64": 3.0, "In51–Cl63": 2.35, "In51–P55": 3.7}, "stiff_vibrations_per_cm": [2379, 2421], "bonded_neighbours_Å": {"In51": "Cl63 2.35, P57 2.46, P45 2.49", "P55": "H62 1.41, H64 1.42, In40 2.59, In49 2.64", "Cl63": "In51 2.35", "H64": "P55 1.42"}, "bader_charges_e": {"In51": 1.04, "P55": 0.55, "Cl63": -0.58, "H64": -0.44, "sum over the atoms from the gas": -1.02}, "gap_eV": {"r²SCAN+rVV10": 1.9, "HSE06-D3(BJ)": 2.3}, "dipole_e_Å": -0.46}]}, "structures": {"about": "Positions in Å of the reacting groups and the atoms that hold them, with the vacuum along +z. The minima and saddles are r²SCAN+rVV10's. The slab is periodic in its plane, so two bonded atoms may be printed a cell apart.", "the path's start": "In40 6.24 3.04 12.36; P45 8.32 -1.49 12.47; In49 4.02 0.15 14.39; In51 8.46 0.17 14.35; P55 6.24 1.45 14.34; P57 10.42 1.66 14.83; Cl61 4.67 -1.22 16.45; H62 6.25 2.28 15.48; Cl63 7.81 -1.22 16.46; H64 6.29 -1.20 16.38", "the saddle": "In40 6.24 2.95 12.38; P45 8.31 -1.50 12.44; In49 3.85 0.09 14.53; In51 8.70 0.17 14.26; P55 6.19 1.34 14.48; P57 10.47 1.77 14.82; Cl61 3.98 -1.36 16.42; H62 6.24 2.29 15.53; Cl63 7.67 -0.96 16.30; H64 6.72 0.08 15.46", "the path's end": "In40 6.25 3.04 12.38; P45 8.31 -1.53 12.42; In49 3.84 -0.01 14.58; In51 8.98 -0.26 14.45; P55 5.85 1.70 14.56; P57 10.43 1.69 14.81; Cl61 4.07 -1.42 16.46; H62 5.47 2.72 15.47; Cl63 8.07 -1.25 16.38; H64 7.04 1.31 15.23"}, "notes_on_the_results": {"doubts": ["One of the potential's lowest adsorbed complexes reacted as DFT relaxed it, by this step or another, so there may be a way with no barrier."]}, "run_times": ["search for the lowest product with the learned potential PET-MAD and D3(BJ) (62 atoms): 118 s on 16 vCPUs (AMD EPYC).", "r²SCAN+rVV10 relaxation in VASP, with the learned potential PET-MAD choosing the steps, 8 runs (60 to 64 atoms): 582 to 1,793 s each on 32 vCPUs (AMD EPYC, Intel Xeon).", "r²SCAN+rVV10 single point in VASP, after a rough start in RPBE, 11 runs (60 to 64 atoms): 337 to 779 s each on 32 vCPUs (AMD EPYC, Intel Xeon).", "r²SCAN+rVV10 relaxation of a molecule in VASP, with the learned potential PET-MAD choosing the steps (2 atoms): 57 s on 8 vCPUs (AMD EPYC).", "r²SCAN+rVV10 single point of a molecule in VASP, after a rough start in RPBE (2 atoms): 91 s on 8 vCPUs (AMD EPYC).", "relaxations with the learned potential PET-MAD and D3(BJ) (62 atoms): 73 s on 8 vCPUs (AMD EPYC).", "search for the step's paths with the learned potential PET-MAD and D3(BJ) (64 atoms): 1,010 s on 16 vCPUs (AMD EPYC).", "starts for a second search with the learned potential PET-MAD and D3(BJ) (64 atoms): 140 s on 8 vCPUs (AMD EPYC).", "searches for saddles and their ends with a learned potential, and not DFT (64 atoms): 65 s on one shared H100.", "single points on a second search's paths with the learned potential PET-MAD and D3(BJ) (64 atoms): 37 s on 4 vCPUs (Intel Xeon).", "r²SCAN+rVV10 search for saddles and their ends in VASP, with the learned potential PET-MAD choosing the steps (64 atoms): 7,873 s on 32 vCPUs (Intel Xeon).", "rev-vdW-DF2 single point in VASP, after a rough start in RPBE, 5 runs (62 to 64 atoms): 355 to 564 s each on 32 vCPUs (AMD EPYC, Intel Xeon).", "RPBE single point in VASP, after a rough start in RPBE, 5 runs (62 to 64 atoms): 200 to 280 s each on 32 vCPUs (AMD EPYC, Intel Xeon).", "HSE06-D3(BJ) single point in VASP, after a rough start in RPBE, 5 runs (62 to 64 atoms): 2,109 to 17,493 s each on 32 vCPUs (AMD EPYC, Intel Xeon).", "rev-vdW-DF2 single point of a molecule in VASP, after a rough start in RPBE (2 atoms): 48 s on 8 vCPUs (AMD EPYC).", "RPBE single point of a molecule in VASP, after a rough start in RPBE (2 atoms): 26 s on 8 vCPUs (AMD EPYC).", "HSE06-D3(BJ) single point of a molecule in VASP, after a rough start in RPBE (2 atoms): 37 s on 8 vCPUs (AMD EPYC).", "r²SCAN+rVV10 force constants by finite differences in VASP, 4 runs (62 to 64 atoms): 4,244 to 8,305 s each on 32 vCPUs (AMD EPYC, Intel Xeon).", "r²SCAN+rVV10 force constants by finite differences in VASP (2 atoms): 359 s on 8 vCPUs (AMD EPYC)."]}